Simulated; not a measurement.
{"formula": "Ba6SrMg", "space_group": "I4/mmm", "property": "relaxed structure and formation energy", "method": {"name": "r²SCAN", "program": "dft", "known_error": "On alloys and other crystals with few anions or none in our tests, it missed measured formation enthalpies by 0.05 eV per atom and volumes by 1.5% on average. Its competing phases and elements may have used any of our builds. Put on one zero, their energies agreed within 0.13 meV per atom in nine of ten, but about one magnetic run in fifty ended in another state."}, "notes": ["A learned potential took the relaxation's first steps, and DFT finished it. No distortion of lower symmetry was looked for, except any that an order of spins or orbitals brings, so the crystal may be unstable against one.", "The hull is built from a list of measured and predicted phases of these elements, in the same method. Most of those were relaxed by a learned potential and then loosely by DFT, which in a few left the potential's cell as it was.", "The states at the Fermi level are averaged over about 0.1 eV.", "A label such as Ba1 counts that element's sites, in the structure's order.", "The formation energy is relative to bcc Ba, fcc Sr (ferromagnetic in r²SCAN, unlike the real metal; the moments lower that metal by about 8 meV per Sr atom) and hcp Mg.", "Our list of phases has no other structure of this formula, so none was compared."], "caution": "Some of these results are doubtful; see the notes after them.", "structure": {"cell": {"a": 6.726, "c": 20.812}, "sites": [["Ba", "4e", 0, 0, 0.2485], ["Ba", "8g", 0, 0.5, 0.1071], ["Sr", "2a", 0, 0, 0], ["Mg", "2b", 0, 0, 0.5]], "relaxed_in": "r²SCAN", "before_relaxation": {"source": "a calculated one from the Alexandria database", "space_group": "I4/mmm", "cell": {"a": 6.505, "c": 21.46}, "sites": [["Ba", "4e", 0, 0, 0.2468], ["Ba", "8g", 0, 0.5, 0.1069], ["Sr", "2a", 0, 0, 0], ["Mg", "2b", 0, 0, 0.5]]}}, "values": {"formation_energy_eV_per_atom": 0.024, "energy_above_hull_meV_per_atom": 61, "cohesive_energy_eV_per_atom": 1.94, "band_gap_eV": 0.0, "states_at_fermi_level_per_eV_per_atom": 0.78, "unenhanced_sommerfeld_coefficient_mJ_per_K2_per_mol_of_atoms": 1.84, "density_g_per_cm3": 3.3, "volume_Å3_per_atom": 58.84, "magnetic_order": "ferrimagnetic", "kind_of_order_is_decided_in_this_method": true, "net_moment_μB_per_formula_unit": 0.01, "dimensions_of_bonding": 3, "is_polar": false, "nearest_neighbours_Å": {"Ba–Mg": 4.03, "Ba–Sr": 4.03, "Ba–Ba": 4.46}, "neighbours": {"Ba1": "12 Ba (4 at 4.47, 4 at 4.51 and 4 at 4.76 Å)", "Ba2": "2 Sr at 4.03 Å, 2 Mg at 4.03 Å and 9 Ba at 4.46 to 4.76 Å", "Sr": "8 Ba at 4.03 Å [cube]", "Mg": "8 Ba at 4.03 Å [cube]"}, "lowest_mixture_of_other_formulas": [{"formula": "Ba13Sr2", "space_group": "P-1", "share_of_atoms": 0.812, "formation_energy_eV_per_atom": -0.022, "structure_is_from": "Alexandria"}, {"formula": "BaMg2", "space_group": "P6_3/mmc", "share_of_atoms": 0.138, "formation_energy_eV_per_atom": -0.097, "structure_is_from": "the Materials Project"}, {"formula": "SrMg2", "space_group": "P6_3/mmc", "share_of_atoms": 0.05, "formation_energy_eV_per_atom": -0.111, "structure_is_from": "the Materials Project"}], "energy_above_that_mixture_meV_per_atom": 61}, "notes_on_the_results": {"notes": ["DFT often gives a metal weak moments that the real one lacks, so this one's may not be real."]}, "run_times": {"relaxation_and_ground_state": ["The learned potential PET-MAD, first guess at the structure, which DFT may not use (8 atoms): 12 s on 4 vCPUs (Intel Xeon).", "r²SCAN single point, 10 runs: from 10 s (8 atoms, 64 k-points, light settings) to 59 s (8 atoms, 64 k-points, spin-polarised, light settings) on 4 vCPUs, summing to 5.4 min.", "r²SCAN single point, 6 runs (16 atoms, spin-polarised): from 18 s (3×3×3 k-mesh) to 16 min (128 k-points) on 16 vCPUs (AMD EPYC), summing to 19 min.", "r²SCAN relaxation, 8 runs (spin-polarised): from 40 s (8 atoms, 100 k-points, 7 steps) to 2.3 min (16 atoms, 48 k-points, 7 steps) on 16 vCPUs (AMD EPYC), summing to 11 min.", "r²SCAN single point with band energies (16 atoms, 128 k-points, bands at 76 k-points, spin-polarised): 16 min on 16 vCPUs (AMD EPYC).", "Together these used 13 vCPU-hours."]}}